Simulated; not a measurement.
{"material": "amorphous SiO₂/largely crystalline HfO₂ with an oxide layer of 75% Mo and 25% V", "family": "dipole layers between amorphous silica and largely crystalline hafnia", "design": {"dopant": "V", "codopant": "Mo", "share": 75}, "added_cations_1e14_per_cm2": {"Mo": 5.44, "V": 1.81}, "method": "Learned potentials made this structure. NEP89 quenched the two films, and PET-MAD relaxed them, and then, with every mass set to 25 u, melted the middle of the stack at 5000 K, held it at 3200 K for 4.5 ps, cooled it to 1400 K in 9 ps and then to 100 K, and relaxed it. r²SCAN at 500 eV (PAW, Γ point, dipole correction) then relaxed it for up to 12 steps, towards 0.12 eV/Å. Atoms tagged 0 stayed where the potentials put them, and those tagged 2 moved as one body. The undoped stacks' and crystalline oxides' values were calculated beforehand in the DFT code, with the same PAW files. A threshold shift is the vacuum step of a blank, which is the same stack with a layer of HfO₂, less this stack's.", "check_against_measurements": "This method missed its check: for six elements, differences between mean shifts were 0.32 V off, where 0.25 was allowed and predicting no change gives 0.44. That supports a large change's direction, and not its size. The other quantities are unchecked. No measured shift was compared for Mo. No measured shift was compared for V.", "limits": "There is no silicon channel, gate metal or fixed charge, and the layer was put at the interface by hand. The potentials have no explicit long-range electrostatics. PET-MAD's energies favour large dipoles more than r²SCAN's do, so it probably exaggerates differences between layers. The slab's free faces can set its gap. The melt's height is fixed by an assumed volume for each oxide, which the added thickness mostly repeats.", "note": "This is one small glass. Its step scatters from glass to glass by 0.6 to 1.2 V, depending on the layer, so only the mean of many is a prediction. A state's shares are as the DFT code divides it among the atoms, and another division would give other shares.", "zero_of_the_shifts": "The blank only adds HfO₂ to HfO₂, which should shift nothing, yet its vacuum step lies 0.26 ± 0.05 V from that of the stack with no layer, for an unknown cause. So the zero of these shifts is unsure by about that much, and those from the blank were mostly more negative than the measured ones. This layer's mean shift is negative from the blank and positive from the stack with no layer, so the calculation doesn't show which way it moves a threshold.", "threshold_shift_of_all_cells_V": {"mean": -0.216, "standard_error": 0.086, "cells": 121, "mean_from_the_stack_with_no_layer": 0.033}, "r2SCAN": {"vacuum_step_hafnia_less_silica_eV": -2.374, "slab_gap_eV": 1.864, "highest_filled_state_shares": {"Si": 0.06, "O": 0.94, "Hf": 0.0, "Mo": 0.0, "V": 0.0}, "lowest_empty_state_shares": {"Si": 0.0, "O": 0.33, "Hf": 0.04, "Mo": 0.35, "V": 0.28}, "threshold_shift_V": 0.533, "largest_force_left_eV_per_angstrom": 0.107, "dopants": {"Mo": {"effective_coordination_number": 3.91, "oxygen_bond_angstrom": 1.796, "share_of_its_oxygens_on_Si": 0.12, "share_of_its_oxygens_on_Hf": 0.46}, "V": {"effective_coordination_number": 3.82, "oxygen_bond_angstrom": 1.719, "share_of_its_oxygens_on_Si": 0.11, "share_of_its_oxygens_on_Hf": 0.56}}, "Si_O_Si_bridges": 45, "oxygens_on_one_Si": 5, "O_O_bonds": 0}, "structure_from_the_learned_potentials": {"cell_angstrom": [10.5, 10.5, 31.0], "elements": "Si O O O O Si Si O O O Si O Si O O Si Si O Si Si O O O O O O O Si O O Si O O O O O O O Si O Si Si O O Si O Si O O O O Si O O O O Si O O O Si O O Si O O Si O O Si Si Si O O O O Hf O O Hf Hf O O O O O Hf O O O O O Hf O O O Hf O O O O O O Hf O O Hf Hf Hf O O O O O Hf O O Hf Hf Hf O O Hf O O Hf O O O O Hf Hf O O Hf O Hf O Hf Hf O Hf Hf O O Mo O O Mo O O O O O Mo O O O Mo O V O O O O Mo O O O O O O Mo V O", "tags": "1111101001001000110101010100110100111100100110101001001000011110010110111121112112111211121211222122111121221212211111122222212121221122221222221111111111111111111111111111111", "positions_angstrom": [[8.227, 2.564, 13.808], [6.672, 7.425, 12.018], [1.78, 8.508, 11.52], [1.691, 1.553, 14.457], [8.392, 3.679, 12.635], [1.683, 9.349, 6.064], [9.28, 6.638, 9.786], [3.358, 4.165, 8.66], [4.925, 0.256, 5.822], [8.893, 7.805, 10.852], [9.61, 0.079, 6.249], [5.833, 0.377, 8.289], [3.497, 1.916, 11.539], [0.012, 7.313, 8.941], [5.95, 8.423, 5.492], [5.747, 9.278, 8.558], [7.004, 2.23, 9.603], [2.705, 3.248, 12.028], [7.364, 8.308, 6.336], [6.286, 0.962, 12.15], [2.105, 6.207, 7.908], [0.377, 4.363, 12.595], [8.967, 1.576, 6.07], [9.649, 1.899, 14.153], [4.511, 8.769, 7.613], [5.543, 8.902, 10.082], [7.072, 8.589, 7.92], [4.584, 9.181, 6.019], [8.442, 8.81, 13.395], [2.85, 0.472, 11.92], [1.116, 0.447, 8.369], [4.994, 1.915, 12.132], [8.209, 4.13, 6.761], [3.106, 8.949, 5.341], [8.902, 6.241, 12.996], [2.418, 6.022, 12.39], [5.974, 3.342, 9.549], [5.903, 9.93, 12.416], [8.014, 2.541, 6.993], [8.266, 6.064, 8.661], [8.252, 7.582, 12.343], [0.682, 6.831, 7.536], [0.907, 7.991, 6.458], [0.396, 0.198, 12.449], [5.577, 8.545, 11.666], [1.533, 2.036, 8.354], [0.318, 0.78, 13.974], [8.243, 2.182, 8.564], [1.58, 4.867, 10.274], [2.145, 10.183, 7.376], [6.48, 2.259, 6.585], [1.545, 10.126, 11.441], [10.131, 0.107, 7.806], [10.202, 5.732, 6.88], [7.268, 1.373, 13.333], [7.892, 6.78, 6.167], [8.597, 5.654, 7.111], [3.987, 2.076, 7.394], [8.492, 9.428, 5.929], [9.429, 5.276, 10.67], [1.805, 4.599, 11.872], [3.375, 6.706, 10.076], [7.138, 1.119, 10.75], [5.31, 1.259, 7.026], [0.48, 10.253, 5.37], [3.547, 1.861, 9.939], [3.064, 2.584, 8.592], [1.168, 10.438, 9.9], [4.183, 7.995, 12.198], [2.675, 5.5, 9.227], [2.897, 7.31, 11.538], [9.396, 4.891, 12.238], [3.267, 2.628, 21.782], [3.475, 0.702, 19.668], [1.961, 9.289, 23.845], [6.636, 9.927, 15.833], [2.193, 9.998, 18.342], [7.388, 5.145, 18.008], [8.96, 9.289, 23.844], [5.26, 6.38, 21.546], [10.172, 9.624, 20.262], [3.712, 8.963, 25.658], [8.664, 4.213, 20.642], [8.892, 8.492, 16.347], [6.151, 0.077, 21.116], [1.957, 1.316, 23.644], [2.028, 4.194, 21.088], [0.316, 5.298, 22.052], [3.863, 8.842, 18.451], [5.46, 4.037, 23.844], [6.986, 2.692, 21.62], [8.961, 4.041, 23.847], [4.528, 9.394, 20.348], [10.472, 9.98, 14.876], [3.71, 1.27, 25.598], [0.209, 6.522, 25.608], [3.712, 10.402, 24.127], [7.411, 3.231, 15.063], [7.211, 6.521, 25.603], [1.962, 4.041, 23.842], [3.856, 7.891, 21.627], [8.759, 0.619, 20.954], [3.757, 0.094, 22.041], [1.97, 1.053, 21.337], [0.213, 3.711, 25.657], [7.168, 5.784, 22.098], [5.46, 7.817, 25.234], [0.21, 10.404, 24.128], [5.127, 1.829, 21.632], [7.209, 3.711, 25.659], [0.576, 2.679, 21.533], [0.21, 8.965, 25.657], [8.958, 1.317, 23.647], [3.704, 5.185, 22.024], [3.84, 2.359, 18.337], [5.374, 5.16, 15.517], [9.947, 3.3, 18.785], [9.044, 2.425, 21.713], [6.974, 3.59, 19.416], [8.96, 7.817, 25.234], [8.962, 6.568, 23.65], [3.712, 6.521, 25.606], [5.46, 2.565, 25.233], [5.458, 1.316, 23.647], [0.21, 1.271, 25.6], [1.824, 7.411, 21.518], [7.209, 8.962, 25.658], [10.268, 7.843, 21.282], [5.458, 6.564, 23.65], [0.755, 0.801, 19.497], [8.96, 2.566, 25.233], [1.96, 7.818, 25.237], [0.399, 10.461, 22.059], [1.994, 6.055, 20.224], [0.211, 5.156, 24.134], [5.461, 9.287, 23.842], [3.711, 5.155, 24.132], [7.211, 1.27, 25.604], [9.058, 6.089, 21.424], [7.211, 5.153, 24.132], [1.959, 6.568, 23.653], [1.961, 2.566, 25.23], [7.212, 10.404, 24.13], [3.71, 3.712, 25.657], [4.279, 8.594, 15.76], [2.268, 3.08, 15.454], [5.159, 2.787, 19.859], [0.699, 7.227, 15.747], [5.669, 3.526, 15.716], [8.443, 9.517, 19.146], [7.633, 1.738, 18.925], [4.467, 2.624, 14.796], [5.783, 3.058, 17.508], [1.966, 9.497, 16.402], [0.324, 2.115, 17.932], [5.782, 5.364, 19.802], [4.384, 0.6, 16.982], [3.415, 3.636, 16.784], [6.868, 6.669, 18.806], [2.354, 3.288, 19.362], [7.742, 8.696, 15.062], [0.382, 8.936, 18.252], [1.928, 9.185, 20.385], [6.299, 7.749, 17.571], [5.954, 10.112, 18.773], [5.144, 9.505, 16.863], [8.429, 6.937, 19.633], [2.125, 1.42, 17.468], [2.241, 4.407, 14.459], [5.945, 7.797, 20.221], [6.907, 7.374, 14.979], [0.736, 3.291, 16.4], [0.316, 8.761, 16.294], [7.346, 0.206, 19.606], [9.734, 1.05, 17.193]]}, "structure_after_r2SCAN": {"cell_angstrom": [10.5, 10.5, 31.0], "elements": "Si O O O O Si Si O O O Si O Si O O Si Si O Si Si O O O O O O O Si O O Si O O O O O O O Si O Si Si O O Si O Si O O O O Si O O O O Si O O O Si O O Si O O Si O O Si Si Si O O O O Hf O O Hf Hf O O O O O Hf O O O O O Hf O O O Hf O O O O O O Hf O O Hf Hf Hf O O O O O Hf O O Hf Hf Hf O O Hf O O Hf O O O O Hf Hf O O Hf O Hf O Hf Hf O Hf Hf O O Mo O O Mo O O O O O Mo O O O Mo O V O O O O Mo O O O O O O Mo V O", "tags": "1111101001001000110101010100110100111100100110101001001000011110010110111121112112111211121211222122111121221212211111122222212121221122221222221111111111111111111111111111111", "positions_angstrom": [[8.394, 2.445, 13.854], [6.75, 7.431, 12.091], [1.871, 8.488, 11.491], [1.886, 1.449, 14.537], [8.566, 3.545, 12.67], [1.683, 9.349, 6.064], [9.302, 6.593, 9.794], [3.358, 4.165, 8.66], [4.925, 0.256, 5.822], [8.963, 7.734, 10.906], [9.61, 0.079, 6.249], [5.833, 0.377, 8.289], [3.584, 1.903, 11.522], [0.012, 7.313, 8.941], [5.95, 8.423, 5.492], [5.747, 9.278, 8.558], [7.071, 2.295, 9.663], [2.789, 3.235, 12.023], [7.364, 8.308, 6.336], [6.374, 0.955, 12.171], [2.105, 6.207, 7.908], [0.482, 4.365, 12.625], [8.967, 1.576, 6.07], [9.794, 1.745, 14.244], [4.511, 8.769, 7.613], [5.594, 8.88, 10.089], [7.072, 8.589, 7.92], [4.584, 9.181, 6.019], [8.621, 8.681, 13.499], [2.948, 0.449, 11.88], [1.116, 0.447, 8.369], [5.072, 1.898, 12.143], [8.209, 4.13, 6.761], [3.106, 8.949, 5.341], [8.934, 6.129, 13.012], [2.52, 6.002, 12.407], [6.072, 3.434, 9.672], [5.99, 9.922, 12.412], [8.014, 2.541, 6.993], [8.266, 6.064, 8.661], [8.334, 7.508, 12.398], [0.682, 6.831, 7.536], [0.907, 7.991, 6.458], [0.54, 0.134, 12.518], [5.659, 8.536, 11.674], [1.533, 2.036, 8.354], [0.509, 0.671, 14.055], [8.243, 2.182, 8.564], [1.606, 4.874, 10.297], [2.145, 10.183, 7.376], [6.48, 2.259, 6.585], [1.633, 10.102, 11.428], [10.131, 0.107, 7.806], [10.202, 5.732, 6.88], [7.367, 1.318, 13.366], [7.892, 6.78, 6.167], [8.597, 5.654, 7.111], [3.987, 2.076, 7.394], [8.492, 9.428, 5.929], [9.47, 5.211, 10.667], [1.896, 4.591, 11.882], [3.421, 6.679, 10.07], [7.217, 1.147, 10.774], [5.31, 1.259, 7.026], [0.48, 10.253, 5.37], [3.604, 1.872, 9.924], [3.064, 2.584, 8.592], [1.187, 10.445, 9.91], [4.268, 7.967, 12.198], [2.675, 5.5, 9.227], [2.982, 7.289, 11.534], [9.482, 4.814, 12.24], [3.635, 2.585, 21.941], [3.81, 0.646, 19.829], [2.321, 9.25, 24.018], [6.997, 9.787, 15.998], [2.554, 9.933, 18.48], [7.728, 5.131, 18.15], [9.32, 9.25, 24.016], [5.622, 6.336, 21.72], [10.536, 9.554, 20.423], [4.072, 8.924, 25.83], [9.004, 4.138, 20.771], [9.266, 8.293, 16.448], [6.521, 0.022, 21.305], [2.317, 1.277, 23.816], [2.394, 4.149, 21.25], [0.668, 5.245, 22.223], [4.226, 8.78, 18.645], [5.82, 3.998, 24.016], [7.358, 2.615, 21.874], [9.321, 4.002, 24.019], [4.89, 9.354, 20.527], [10.76, 9.856, 14.971], [4.07, 1.231, 25.77], [0.569, 6.483, 25.781], [4.072, 10.363, 24.3], [7.621, 3.114, 15.14], [7.571, 6.482, 25.776], [2.322, 4.002, 24.014], [4.21, 7.844, 21.789], [9.104, 0.515, 21.159], [4.114, 0.052, 22.206], [2.324, 1.013, 21.489], [0.573, 3.672, 25.829], [7.535, 5.725, 22.27], [5.82, 7.778, 25.406], [0.57, 10.365, 24.3], [5.504, 1.786, 21.801], [7.569, 3.672, 25.831], [0.928, 2.637, 21.677], [0.57, 8.926, 25.829], [9.318, 1.278, 23.819], [4.073, 5.144, 22.198], [4.204, 2.301, 18.487], [5.601, 5.027, 15.535], [10.315, 3.294, 18.848], [9.381, 2.345, 21.872], [7.329, 3.563, 19.486], [9.32, 7.778, 25.407], [9.322, 6.529, 23.822], [4.072, 6.482, 25.778], [5.82, 2.526, 25.406], [5.818, 1.277, 23.82], [0.57, 1.232, 25.772], [2.179, 7.372, 21.696], [7.569, 8.923, 25.83], [10.618, 7.788, 21.458], [5.818, 6.525, 23.822], [1.09, 0.75, 19.646], [9.321, 2.527, 25.405], [2.32, 7.779, 25.41], [0.769, 10.414, 22.226], [2.356, 6.018, 20.412], [0.571, 5.117, 24.307], [5.822, 9.248, 24.014], [4.071, 5.116, 24.305], [7.571, 1.231, 25.777], [9.415, 6.012, 21.571], [7.571, 5.114, 24.304], [2.319, 6.529, 23.825], [2.321, 2.527, 25.402], [7.572, 10.365, 24.303], [4.07, 3.673, 25.83], [4.626, 8.495, 15.976], [2.586, 2.928, 15.528], [5.561, 2.704, 20.008], [1.153, 7.177, 15.917], [5.889, 3.407, 15.809], [8.81, 9.486, 19.278], [8.05, 1.703, 19.129], [4.721, 2.456, 14.878], [6.135, 3.03, 17.639], [2.295, 9.51, 16.538], [0.658, 2.037, 18.066], [6.157, 5.32, 19.982], [4.729, 0.515, 17.167], [3.774, 3.487, 16.864], [7.229, 6.64, 18.995], [2.764, 3.262, 19.533], [8.069, 8.529, 15.213], [0.732, 8.875, 18.39], [2.257, 9.13, 20.538], [6.668, 7.743, 17.772], [6.306, 10.111, 18.968], [5.506, 9.415, 17.049], [8.801, 6.888, 19.805], [2.463, 1.377, 17.644], [2.525, 4.24, 14.517], [6.33, 7.761, 20.42], [7.216, 7.217, 15.175], [1.082, 3.182, 16.509], [0.677, 8.692, 16.428], [7.721, 0.164, 19.781], [10.067, 0.977, 17.324]]}, "run_times": ["melt and quench of 2 cells with the learned potential PET-MAD, 64 runs (175 atoms): 3,344 to 6,126 s each on 4 vCPUs (AMD EPYC, Intel Xeon).", "r²SCAN relaxation, 128 runs (175 atoms): 108 to 1,922 s each on 16 vCPUs (AMD EPYC, Intel Xeon).", "HSE06 single point, 3 runs (175 atoms): 608 to 1,364 s each on 16 vCPUs (AMD EPYC, Intel Xeon)."]}